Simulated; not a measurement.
{"formula": "La6Ir3Cu", "space_group": "P2_1/m", "property": "Mössbauer parameters", "of": {"nucleus": "193Ir"}, "method": {"name": "r²SCAN", "program": "dft", "known_error": "These runs use's own PAW data, which differ from the ground state's."}, "notes": ["Spin–orbit coupling is left out, which can move the gradients at and beside Ir. In our tests it moved some heavy elements' by next to nothing, and Bi's in Bi₂Se₃ by over half.", "Where the asymmetry is near 1, the signs and Vzz's axis say little."], "structure": {"cell": {"a": 12.13, "b": 4.251, "c": 12.285, "beta": 110.34}, "sites": [["La", "2e", 0.0486, 0.25, 0.3864], ["La", "2e", 0.2372, 0.25, 0.7766], ["La", "2e", 0.4075, 0.25, 0.5684], ["La", "2e", 0.4421, 0.25, 0.1023], ["La", "2e", 0.74, 0.25, 0.7314], ["La", "2e", 0.9054, 0.25, 0.0569], ["Ir", "2e", -0.0029, 0.25, 0.7864], ["Ir", "2e", 0.4215, 0.25, 0.3385], ["Ir", "2e", 0.6696, 0.25, 0.0571], ["Cu", "2e", 0.8007, 0.25, 0.4386]], "relaxed_in": "r²SCAN", "starting_structure": "a calculated one from the Alexandria database"}, "values": {"sites": {"Ir1": {"isomer_shift_mm_per_s": 3.42, "quadrupole_splitting_mm_per_s": -2.98, "Vzz_1e21_V_per_m2": -19.0, "asymmetry": 0.31, "Vzz_axis": "at 75° to its shortest bond (to La)"}, "Ir2": {"isomer_shift_mm_per_s": 3.75, "quadrupole_splitting_mm_per_s": -1.72, "Vzz_1e21_V_per_m2": -9.99, "asymmetry": 0.85, "Vzz_axis": "at 78° to its shortest bond (to La)"}, "Ir3": {"isomer_shift_mm_per_s": 3.54, "quadrupole_splitting_mm_per_s": -1.82, "Vzz_1e21_V_per_m2": -11.7, "asymmetry": 0.26, "Vzz_axis": "at 57° to its shortest bond (to La)"}}, "mean_isomer_shift_mm_per_s": 3.57}, "ground_state": {"method": "r²SCAN", "program": "dft", "energy_above_hull_meV_per_atom": 28, "magnetic_order": "none"}, "notes_on_the_results": {"notes": ["The parameters are for atoms at rest. Velocities are for the γ ray of 73 keV. The splitting has the sign of eQVzz, for the ground level's tabulated quadrupole moment Q of +751 mb (Stone, IAEA, INDC(NDS)-0833, 2021). A site's number counts its element's sites in the structure's order.", "By Löwdin's projections in the DFT code, Ir1's d orbitals hold 8.10 electrons, and dxy + dx²−y² − (dxz + dyz)/2 − dz² is −0.02, with z along the axis of Vzz; Ir2's d orbitals hold 8.12 electrons, and dxy + dx²−y² − (dxz + dyz)/2 − dz² is +0.01, with z along the axis of Vzz; Ir3's d orbitals hold 8.15 electrons, and dxy + dx²−y² − (dxz + dyz)/2 − dz² is −0.03, with z along the axis of Vzz. These counts move charge from anions to cations, so they compare only between sites with like neighbours, and to about 0.03 electron. A positive imbalance makes Vzz more positive, but uneven p orbitals, which aren't counted, often outweigh it.", "The isomer shift is against Ir metal, from the density at the nucleus by a straight line that is fitted to the measured shifts of 7 sites. So few sites make the known error itself unsure, and five of them are complex ions, which we calculated in salts of our own choice."]}, "run_times": {"this_property": ["r²SCAN single point with electric field gradients (20 atoms, 360 k-points): 2.9 min on 16 vCPUs (Intel Xeon).", "r²SCAN single point with electric field gradients on a coarser k-mesh as a check (20 atoms, 144 k-points): 5.3 min on 4 vCPUs (Intel Xeon).", "r²SCAN single point (20 atoms, 144 k-points): 83 s on 16 vCPUs (Intel Xeon).", "Together these used 90 vCPU-minutes."]}}